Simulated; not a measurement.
{"film": "Ni2Al3", "face": "Ni₂Al₃(10-11)", "precursor": "Ni(PF3)4", "co_reactants": ["Al(CH3)3"], "about": "A calculated cycle of thermal atomic layer deposition (ALD), in growth on one face of the film itself, so it says nothing of nucleation on another material. Its values are calculated, and use a measurement only where they say so. The precursor and the process may never have been tried, and volatility wasn't calculated. * marks an adsorbed species, (g) a gas and (s) a solid. Formulas show which atoms are joined, and no multiple bonds.", "caveat": "In rev-vdW-DF2's tests of this slab with Cl, CO and an adatom, a finer k-mesh than the energies' moved an energy of adsorption by up to 0.01 eV (0.9%), a wider cell (where the site was the same) by 0.01 eV (0.9%), and more held layers by 0.04 eV (2.9%), where the percentages are of those energies' mean size.", "series": ["Thermal ALD on Ni₂Al₃(10-11) with Al(CH3)3, in which the metal's precursor changes", "Thermal ALD on Ni₂Al₃(10-11) from Ni(PF3)4, in which the co-reactant changes", "Thermal ALD from Ni(PF3)4 and Al(CH3)3, in which the film or its face changes"], "conditions": "Ni(PF3)4 at 10 Pa for 2 s, then Al(CH3)3 at 100 Pa for 10 s, each followed by 5 s in vacuum. Single Al(CH3)3 units are in equilibrium with larger molecules, which are taken to land as such units with no barrier.", "method": {"slab": "The slab was cut from the crystal at rev-vdW-DF2's lattice (a = 4.023, c = 4.895 Å), and is 8.5 Å thick, with its lowest 56% of atoms held and Al outermost. In rev-vdW-DF2 it had the lowest surface energy of 27 endings of 9 low-index faces that aren't polar, each in its smallest cell, at chemical potentials midway between those of the film's equilibria with its two neighbouring solids.", "dft": "Plane-wave PAW DFT in our DFT code. Each adsorbed fragment and each step was calculated alone on a slab about 11 to 14 Å wide. Learned potentials proposed poses and paths, and rev-vdW-DF2 gave the structures and the adsorbates' harmonic vibrations. r²SCAN+rVV10, optB88-vdW and RPBE are single points on those. optB88-vdW is close kin to rev-vdW-DF2, so their agreement shows little. RPBE has no dispersion, and can leave a molecule unbound on those structures, which acts as a false barrier to its landing, so its kinetics means little for bulky precursors.", "network": "The steps were listed by rule: the loss of each ligand, the scissions of small fragments, chosen transfers of H and of ligands, and the ways to volatile products. A step outside that list may be faster. A metal complex or silane that any of our cycles doses is taken only in the pose in which it lands, even where a step makes it on the face. Some have a form that is lower by 0.2 to about 2 eV, so such a step can be far too slow. No step here joins C* to C2*, which can matter. The co-reactant by itself runs on all this cycle's steps, which depend on the precursor's ligands, so its own deposit, and whether growth counts as self-limited, can differ greatly between cycles on one face.", "rates": "Harmonic transition-state theory, on the adsorbates' own modes less a saddle's lowest, with those under 50 cm⁻¹ raised to that, and ideal gases with their full entropy. There's no tunnelling, and equivalent paths count once. Diffusion and a molecule's landing in its adsorbed state are assumed to have no barrier. An atom joins or leaves a solid, with no barrier, as a bare adatom. On a flat face a lone one usually lies well above the solid, so the last ligand may leave more easily at a real step or island. A metal atom can also do so with one of the face's O, as at a kink, and in a further run with one halogen. Either can give etching, which may or may not be real. Where DFT's layers of a compound film's own elements, or of Al or Zn, gather into islands, atoms also pass straight between those and the solids, which can speed etching as well as growth, though a step's values are a lone adatom's. Other atoms first have to leave theirs.", "simulation": "Our own mean-field rate equations, with 15 sites a nm² and nothing fitted to measurements, ran from the clean face for up to 100 cycles. Residues can go on building up for thousands, so even a growth that isn't marked as still changing may later fall, or stop. By-products never return, one with a metal, Si or B but no C or H leaves no faster than its vapour pressure in that functional allows (where it isn't also a reactant, and the calculated solids and 100 Pa of O2 can make it up; RPBE's is often many powers of ten above the others', and can give false etching), and the face keeps its structure. In a cycle, residues stay on top and block the face, and a solid that their chemical potentials favour is only noted. The precursor was also run by itself, on the steps that all its cycles on this face share, and once more with its metal's carbides, nitrides, oxides and phosphides free to grow and one atomic layer of the film within reach. Any carbon of its own can also become graphite, with no barrier, in a third such run, and in no other. In those three its own O, and its N except on a nitride, are crowded as its other fragments are. No other solid has a surface of its own, so the model can miss the growth of an oxide that ends a real window. The cycles ended sooner only where they repeated exactly, or were very slow to integrate. Any others are marked as still changing if their deposit varied by over 5% plus 0.005 atoms a nm² in the last 30, unless they swing. A swing's mean can depend on the time steps. The metal and each calculated compound of the film's two elements can grow, with no barrier to nucleation or to mixing, though a bare metal atom reaches a compound only through its pure solid, and one atomic layer of the earlier film can react in each cycle, or in the whole of a reactant's run by itself. Many windows rest on that depth. Bare foreign adatoms that are under 1e-20 a site name no solid, unless the face also holds islands of them, or bare carbon chains.", "crowding": "A fragment's binding weakens as in DFT's layers of it, or of one with the same two or more atoms other than H, and steeply beyond the densest, which a small cell can make too sharp for a large ligand. Any other, and NH3, is raised by the layer's spreading pressure times its van der Waals footprint, and if it's volatile by at most its binding. Any attraction in DFT's layers is left out, unless single atoms gather into islands. A gas with a calculated vapour pressure counts as volatile above 1e-4 Pa, a sharp switch that can itself start or stop the growth. Only this cycle's own layers lend their curves, so another cycle on this face may crowd the same fragment differently. A molecule that may lie on top of the layer takes almost no room, so one that evaporates slowly can pile up past a layer. A metal complex's saddle is raised as its reactants are, and any other by the mean of its two sides. There are no hydrogen bonds between unlike species, so NH3 and H2O are hindered too much. In 5678 of our rev-vdW-DF2 calculations of a fragment or a saddle in a layer of another, made after this rule was chosen, the mean rise was 0.52 eV, and 0.80 eV by this rule, whose mean error was 0.50 eV (77% of the rises' mean size). 40% of those layers were of O, CO, Cl or F, and 75% on pure metals. A full layer can jam, since a step's products need their whole size in it, which can give a false lack of growth. Growth can be very sensitive to those sizes: making one residue 7% smaller cut one cycle's a hundredfold, and giving fragments that differ only in H their own sizes, in place of one, moved some onsets by over 200 K, in several functionals alike. The model also assumes that H crowds only H, that bare metal atoms crowd only each other, that a co-reactant's own O, N, halogen, Si, B, Al or Zn species crowd only each other (but for O beside a halide or oxide precursor), and that all the rest crowd each other. In DFT's layers those groups do crowd each other. The assumption stands in for a real layer's defects and for reactions on top of it, so the groups' amounts can add up to more than a real face holds. One further run has a single group."}, "checks_against_measurements": ["This model missed our pass mark against published processes (70% of each outcome right, and temperatures within 50 K, better than guessing their median and 75% in order). So did an earlier version, whose cases guided its changes. It ran at its own doses, on flat faces, and is fitted to no case, but wasn't built blind to any. Growth counted, self-limited or not, at any temperature that the paper tried, unless one foreign solid stayed favoured. The figures are rev-vdW-DF2's. Its new cases are too few for a pass. Of 6 processes that grew the metal, it grew it in 3, but all of those are just old cases with one more dose. In 6 that grew an oxide or a nitride, it grew no metal, but nothing else either. For 7 precursors, its temperatures of decomposition were a mean 219 K from the published ones (42% of the absolute temperature; +162 K with its sign), or 120 K (23%; +40 K) if their carbon can become graphite, against 85 K for guessing their median. Many of the published ones are only upper bounds, and one is disputed. On the old cases, which are no test of the changes, it grew the metal in 19 of the 24 that did (RPBE in 4, and rev-vdW-DF2 in 2 if every adsorbate crowds every other), and wrongly in 3 of the 11 that didn't. It was off by 78 K (16%; +58 K) in 18 lowest reported temperatures of growth, against 47 K for guessing, and by 267 K (50%; +255 K) in 8 of decomposition, or 126 K (24%; +37 K) with graphite, against 86 K. Temperatures outside 50 to 650 °C count as those ends, and without graphite 9 of the 15 precursors didn't decompose below 650 °C. Most of the processes that grew the metal burn the ligands of Ru, Rh or Ir, and none confirms the model's growth from a chloride, or of a silicide or an aluminide.", "The model also missed our pass mark on published processes for Co, Cu, Ni, Pt, W and four nitrides, with no silicide or aluminide among them. They were listed beforehand, but the model was then changed after runs on closely related cycles, and a few weren't calculated. In rev-vdW-DF2 it grew the metal in 13 of 15 that did (7 if every adsorbate crowds every other, and 4 in RPBE), though two of those were only a Cu precursor's own decomposition. The count stayed at 13 until more of nitrogen's steps were added, which made it 14, but that came after these results had been seen, so the gain is no test. It grew the metal in just 2 of 12 more that had been set aside as poorer tests. It grew a conducting nitride in 2 of 10 that did, and only from 450 °C. Of 28 that gave an oxide, another nitride or nothing, it wrongly grew the conductor in 11 (4 with that crowding), and nothing in 14. With O₂ or O₃ as the only co-reactant, all 12 processes of Co, Cu, Ni and W really gave oxides, but it gave the metal in 7. It was off by a mean 122 K (23% of the absolute temperature; +89 K with its sign) in 11 lowest reported temperatures of growth, most of all on the nitrides, against 79 K for guessing their median. In 11 temperatures of decomposition, many only bounds and none on Cu or Ni, it was off by 264 K (51%; +264 K), or 135 K (26%; +84 K) with graphite, against 66 K. Those figures count as 650 °C the 2 that didn't grow below that, and the 7 that didn't decompose (1 with graphite).", "Against the tabulated enthalpies of 26 whole reactions of 12 precursors (halides, carbonyls and RuO₄), for each molecule of precursor, the mean absolute error was 1.57 eV (47% of the mean size) in rev-vdW-DF2, 1.59 (47%) in r²SCAN+rVV10, 1.94 (57%) in optB88-vdW and 1.76 (52%) in RPBE. Every one was too far uphill in every method, so the methods' spread doesn't show this error. VASP repeated three of them in all but RPBE, and was a further 0.05 to 0.36 eV uphill (2% to 13% of the error). In rev-vdW-DF2, 93 differences between them of over 0.3 eV (5.1 on average) were 15% off, and 95% had the right sign. So rev-vdW-DF2 missed our pass mark (0.5 eV and 15%). For 3 that burn two precursors' ligands, the mean absolute error was 5.53 eV (8.9% of the mean size) in rev-vdW-DF2, 4.46 (7.1%) in r²SCAN+rVV10, 5.67 (9.1%) in optB88-vdW and 4.88 (7.8%) in RPBE. So rev-vdW-DF2 missed our pass mark (the same).", "Against 15 barriers of small molecules on Ru, Rh, Ir and NiAl, derived from measurements (three are those of functionals that match molecular beams, one of them RPBE), the mean absolute error was 0.41 eV (46% of the mean size) in rev-vdW-DF2, 0.50 (55%) in r²SCAN+rVV10, 0.35 (39%) in optB88-vdW and 0.16 (18%) in RPBE. On average rev-vdW-DF2 put the 7 from the gas 0.56 eV (77%) too low, the 5 splittings on the surface 0.29 eV (31%) too low and the 3 recombinations 0.28 eV (22%) too high. In rev-vdW-DF2, 29 differences between them of over 0.2 eV (0.87 on average) were 58% off, and 86% had the right sign. So rev-vdW-DF2 missed our pass mark (0.2 eV and 25%, with differences under 50% off and 85% right in sign). RPBE met it. Trends between faces are barely tested. No measured case had a halogen, a precursor or a large ligand, or was on Mo or a silicide.", "Against 9 binding energies of H, O and small molecules on Ru, Rh and Ir, derived from measurements, the mean absolute error was 0.33 eV (29% of the mean size) in rev-vdW-DF2, 0.49 (43%) in r²SCAN+rVV10, 0.33 (29%) in optB88-vdW and 0.29 (25%) in RPBE. In rev-vdW-DF2, all of them were too strong. RPBE's error is mostly that of NH₃ and two alkanes, which it binds too weakly or not at all. In rev-vdW-DF2, 7 differences between them of over 0.2 eV (0.61 on average) were 25% off, and 100% had the right sign. So rev-vdW-DF2 missed our pass mark (0.2 eV and 25%, with differences under 50% off and 85% right in sign). Trends between faces are barely tested. No measured case had a halogen, a precursor or a large ligand, or was on Mo or a compound."], "this_network": {"fragments": 43, "steps": {"with a saddle": 49, "with no saddle on their lowest proposed path": 3, "with an estimated top": 1, "dropped, since a fragment of theirs falls apart by itself": 1}, "layers": 13}, "how_steps_are_given": "Each functional's list is the reaction energy and the barrier (electronic, in eV), and log10 of the rate constant per second at 200, 300 and 400 °C. All are for the bare face, and count from reactants that lie apart, so crowding changes them. A rate is the constant times each reactant's coverage, and a landing's is for one site at its dose's pressure. The bonds and the prefactor are rev-vdW-DF2's, and the prefactor goes with the electronic barrier at 300 °C. The lists of fastest steps rank only scissions, chosen transfers and desorption, and not additions or most other reverse steps, which may be faster.", "cycle": {"simulation": "rev-vdW-DF2's at 400 °C", "outcome": "the cycles deposit an excess of the co-reactant's metal, with solid C favoured; the co-reactant by itself, from the clean face, goes on depositing its own metal", "route": "A closed route for one unit of film, which doesn't run at any useful rate. It's pieced together from the commonest steps in any of that simulation's cycles, with a preference for taking up a co-reactant and for ordinary by-products.", "net": {"reaction": "2 Ni(PF3)4(g) + 3 Al(CH3)3(g) → Ni2Al3(s) + 8 PF3(g) + 9/4 C2H4(g) + 9/2 CH4(g)", "electronic energy, and free energy at 200, 300 and 400 °C with each gas at 1 bar, in eV": {"rev-vdW-DF2": [-0.04, -6.45, -7.69, -8.88], "r²SCAN+rVV10": [1.49, -4.92, -6.16, -7.35], "optB88-vdW": [0.3, -6.12, -7.35, -8.55], "RPBE": [-0.93, -7.35, -8.58, -9.78]}, "agreement": "The functionals agree on the sign at 300 °C, where they differ by up to 2.42 eV, or 33% of its mean size.", "by_other_methods": {"about": "Enthalpy at 298 K, partly from measurement. The gases and the solid's free atoms are in each method, in Gaussians, with rev-vdW-DF2's vibrations. The atoms condense by their elements' measured enthalpies of sublimation (CRC Handbook, 2000), and a compound forms from its elements in rev-vdW-DF2. It has no spin–orbit coupling, whose lowering of a heavy atom would put deposition further downhill. No rate or simulation uses it. Against the tabulated enthalpies of 12 reductions of gaseous halides and oxides by H₂, the mean absolute error was 0.46 eV (20% of the mean size) in ωB97M-V, 0.55 (23%) in ωB97M(2) and 0.35 (15%) in CCSD(T). So ωB97M-V missed our pass mark (0.5 eV and 15%). On the 26 reactions by which the slabs' methods were checked, the mean absolute error was 0.72 eV (21% of the mean size) in ωB97M-V, 0.85 (25%) in ωB97M(2) and 0.32 (9.4%) in CCSD(T). On the 3 that burn ligands, the mean absolute error was 1.68 eV (2.7% of the mean size) in ωB97M-V, 1.68 (2.7%) in ωB97M(2) and 0.32 (2.1%) in CCSD(T) (on the 1 that gave a value). No scored case had Rh or Ir. The double hybrid ωB97M(2) can break down on Ni and Co complexes: it gives 4.0 eV for Ni(CO)4 → Ni + 4 CO, over twice CCSD(T)'s 1.9. No scored case had Co.", "enthalpy_at_25_°C_eV": {"CCSD(T)": 0.09, "ωB97M-V": -1.14, "ωB97M(2)": 4.12}}}, "doses": [{"dose": "Ni(PF3)4", "sum": "2 Ni(PF3)4(g) + 3 Al* → Ni2Al3(s) + 8 PF3(g)", "steps": [{"step": "Ni(PF3)4(g) → Ni(PF3)4*", "times": "2", "rev-vdW-DF2": [-0.5, 0.0, 3.6, 3.6, 3.3], "r²SCAN+rVV10": [-0.57, 0.0, 3.6, 3.6, 3.5], "optB88-vdW": [-0.68, 0.0, 3.6, 3.6, 3.5], "RPBE": [0.2, 0.2, -3.0, -2.4, -2.0]}, {"step": "Ni(PF3)4* → Ni(PF3)3* + PF3*", "times": "2", "note": "Its top isn't a converged saddle, but is held where a learned potential's was.", "rev-vdW-DF2": [-2.36, 5.4, 6.7, 7.6], "r²SCAN+rVV10": [-2.32, 0.97, 3.2, 4.9, 6.1], "optB88-vdW": [-2.4, 0.68, 6.4, 7.5, 8.3], "RPBE": [-1.64, 1.47, -2.0, 0.6, 2.4], "log10_prefactor": 13.5}, {"step": "Ni(PF3)3* → Ni(PF3)2* + PF3*", "times": "2", "note": "Its lowest proposed path had no saddle. Any further barrier is the height of a pose on that path over the lowest one.", "rev-vdW-DF2": [-2.0, 0.03, 12.8, 12.9, 13.0], "r²SCAN+rVV10": [-2.06, 0.0, 13.0, 13.1, 13.1], "optB88-vdW": [-2.03, 0.05, 12.5, 12.7, 12.8], "RPBE": [-1.81, 0.2, 11.0, 11.4, 11.7], "log10_prefactor": 13.2}, {"step": "Ni(PF3)2* → Ni(PF3)* + PF3*", "times": "2", "rev-vdW-DF2": [-0.39, 1.09, 1.4, 3.4, 4.8], "r²SCAN+rVV10": [-0.04, 1.28, -0.7, 1.7, 3.4], "optB88-vdW": [-0.48, 1.08, 1.4, 3.4, 4.8], "RPBE": [-0.28, 1.17, 0.5, 2.6, 4.1], "bonds_at_the_saddle": "Ni–P 2.61 Å", "log10_prefactor": 12.9}, {"step": "Ni(PF3)* → Ni* + PF3*", "times": "2", "rev-vdW-DF2": [-0.16, 0.94, 3.2, 4.9, 6.1], "r²SCAN+rVV10": [0.12, 1.12, 1.4, 3.4, 4.8], "optB88-vdW": [-0.28, 0.9, 3.7, 5.3, 6.5], "RPBE": [0.01, 0.95, 3.1, 4.9, 6.1], "bonds_at_the_saddle": "Ni–P 2.98 Å", "log10_prefactor": 13.2}, {"step": "PF3* → PF3(g)", "times": "8", "rev-vdW-DF2": [1.82, 1.82, -2.6, 0.6, 2.9], "r²SCAN+rVV10": [1.93, 1.93, -3.8, -0.3, 2.0], "optB88-vdW": [1.91, 1.91, -3.5, -0.1, 2.2], "RPBE": [1.19, 1.19, 4.1, 6.1, 7.6], "log10_prefactor": 16.6}, {"step": "Ni* → Ni(s)", "times": "2", "reaction_energy_eV": {"rev-vdW-DF2": 0.06, "r²SCAN+rVV10": -0.2, "optB88-vdW": 0.13, "RPBE": 0.2}}, {"step": "2/3 Ni(s) + Al* → 1/3 Ni2Al3(s)", "times": "3", "reaction_energy_eV": {"rev-vdW-DF2": -0.96, "r²SCAN+rVV10": -1.05, "optB88-vdW": -0.91, "RPBE": -0.89}}]}, {"dose": "Al(CH3)3", "sum": "3 Al(CH3)3(g) → 3 Al* + 9/4 C2H4(g) + 9/2 CH4(g)", "steps": [{"step": "Al(CH3)3(g) → Al(CH3)3*", "times": "3", "rev-vdW-DF2": [-1.17, 0.0, 5.0, 4.9, 4.9], "r²SCAN+rVV10": [-1.32, 0.0, 5.0, 4.9, 4.9], "optB88-vdW": [-1.18, 0.0, 5.0, 4.9, 4.9], "RPBE": [-0.38, 0.0, 3.7, 3.2, 2.9]}, {"step": "Al(CH3)3* → Al(CH3)2* + CH3*", "times": "3", "rev-vdW-DF2": [-0.58, 0.0, 12.8, 12.7, 12.7], "r²SCAN+rVV10": [-0.64, 0.02, 12.5, 12.5, 12.5], "optB88-vdW": [-0.58, 0.0, 12.8, 12.8, 12.8], "RPBE": [-0.65, 0.0, 12.9, 12.8, 12.8], "bonds_at_the_saddle": "Al–C 2.43 Å", "log10_prefactor": 12.7}, {"step": "Al(CH3)2* → Al(CH3)* + CH3*", "times": "3", "rev-vdW-DF2": [-0.64, 0.01, 12.8, 12.8, 12.8], "r²SCAN+rVV10": [-0.61, 0.06, 12.3, 12.4, 12.5], "optB88-vdW": [-0.7, 0.0, 12.9, 12.9, 12.9], "RPBE": [-0.75, 0.0, 12.8, 12.8, 12.9], "bonds_at_the_saddle": "Al–C 2.41 Å", "log10_prefactor": 12.9}, {"step": "CH3* → CH2* + H*", "times": "9/2", "rev-vdW-DF2": [-0.02, 1.44, -1.7, 0.7, 2.4], "r²SCAN+rVV10": [0.0, 1.56, -2.9, -0.3, 1.5], "optB88-vdW": [-0.07, 1.49, -2.2, 0.3, 2.1], "RPBE": [0.02, 1.5, -2.4, 0.2, 1.9], "bonds_at_the_saddle": "C–H 1.63 Å", "log10_prefactor": 13.4}, {"step": "2 CH2* → C2H4*", "times": "9/4", "rev-vdW-DF2": [0.23, 1.93, -7.4, -3.8, -1.2], "r²SCAN+rVV10": [0.25, 2.03, -8.4, -4.6, -2.0], "optB88-vdW": [0.29, 1.98, -7.8, -4.1, -1.6], "RPBE": [0.29, 2.02, -8.2, -4.5, -1.8], "bonds_at_the_saddle": "C–C 2.36 Å", "log10_prefactor": 13.2}, {"step": "C2H4* → C2H4(g)", "times": "9/4", "rev-vdW-DF2": [1.66, 1.66, -0.6, 2.4, 4.4], "r²SCAN+rVV10": [1.77, 1.77, -1.8, 1.4, 3.6], "optB88-vdW": [1.71, 1.71, -1.1, 2.0, 4.1], "RPBE": [1.17, 1.17, 4.6, 6.7, 8.1], "log10_prefactor": 16.9}, {"step": "Al(CH3)* + H* → Al* + CH4*", "times": "9/2", "rev-vdW-DF2": [0.25, 1.81, -6.1, -2.7, -0.4], "r²SCAN+rVV10": [0.35, 1.92, -7.2, -3.7, -1.2], "optB88-vdW": [0.31, 1.93, -7.3, -3.8, -1.3], "RPBE": [0.19, 1.82, -6.2, -2.8, -0.4], "bonds_at_the_saddle": "Al–C 2.22 Å, C–H 1.50 Å", "log10_prefactor": 13.2}, {"step": "Al* + CH3* → Al(CH3)*", "times": "3/2", "rev-vdW-DF2": [0.22, 0.93, 2.7, 4.4, 5.6], "r²SCAN+rVV10": [0.18, 0.99, 2.1, 3.9, 5.2], "optB88-vdW": [0.22, 0.98, 2.2, 4.0, 5.2], "RPBE": [0.11, 1.04, 1.6, 3.5, 4.8], "bonds_at_the_saddle": "Al–C 2.46 Å", "log10_prefactor": 12.6}, {"step": "CH4* → CH4(g)", "times": "9/2", "rev-vdW-DF2": [0.13, 0.13, 11.2, 11.2, 11.2], "r²SCAN+rVV10": [0.14, 0.14, 11.1, 11.2, 11.2], "optB88-vdW": [0.16, 0.16, 10.8, 11.0, 11.0], "RPBE": [-0.05, 0.0, 13.0, 12.8, 12.6], "log10_prefactor": 12.4}]}]}, "competing_reactions": {"fastest_steps_of_each_reactant_and_ligand": {"Ni(PF3)4*": [{"step": "Ni(PF3)4* → Ni(PF3)4(g)", "rev-vdW-DF2": [0.5, 0.5, 12.2, 12.9, 13.1], "r²SCAN+rVV10": [0.57, 0.57, 11.5, 12.3, 12.9], "optB88-vdW": [0.68, 0.68, 10.3, 11.4, 12.1], "RPBE": [-0.2, 0.0, 13.0, 13.1, 13.1], "log10_prefactor": 17.3}, {"step": "Ni(PF3)4* → Ni(PF3)3* + PF3*", "values": "as above"}], "Al(CH3)3*": [{"step": "Al(CH3)3* → Al(CH3)2* + CH3*", "values": "as above"}, {"step": "Al(CH3)3* → Al(CH3)3(g)", "rev-vdW-DF2": [1.17, 1.17, 5.8, 7.8, 9.2], "r²SCAN+rVV10": [1.32, 1.32, 4.2, 6.5, 8.1], "optB88-vdW": [1.18, 1.18, 5.7, 7.8, 9.2], "RPBE": [0.38, 0.38, 13.0, 13.1, 13.1], "log10_prefactor": 18.1}], "PF3*": [{"step": "PF3* → PF2* + F*", "note": "Its lowest proposed path had no saddle. Any further barrier is the height of a pose on that path over the lowest one. In DFT further bonds parted beyond its top.", "rev-vdW-DF2": [0.0, 13.0, 13.1, 13.1], "r²SCAN+rVV10": [-0.87, 0.0, 13.0, 13.1, 13.1], "optB88-vdW": [-0.78, 0.0, 13.0, 13.1, 13.1], "RPBE": [-0.94, 0.0, 13.0, 13.1, 13.1], "log10_prefactor": 13.1}, {"step": "PF3* → PF3(g)", "values": "as above"}], "CH3*": [{"step": "CH3* → CH2* + H*", "values": "as above"}, {"step": "CH3* → CH3(g)", "rev-vdW-DF2": [2.63, 2.63, -11.2, -6.5, -3.3], "r²SCAN+rVV10": [2.53, 2.53, -10.2, -5.7, -2.6], "optB88-vdW": [2.64, 2.64, -11.3, -6.7, -3.4], "RPBE": [2.27, 2.27, -7.3, -3.3, -0.6], "log10_prefactor": 16.6}]}, "the_precursor_alone": {"about": "One dose and purge of the precursor on the clean face at 400 °C, in rev-vdW-DF2's simulation.", "gases_given_off_less_taken_up_per_nm2": {"Ni(PF3)4(g)": -0.068, "AlF(g)": 0.053}, "left_on_each_nm2": {"F*": 0.76, "Al*": 0.39, "P*": 0.27}, "one_of_its_routes": "4 Ni2Al3(s) + Ni(PF3)4(g) → 3 Ni3Al4(s) + 12 F* + 4 P*", "steps": [{"step": "Ni(PF3)4(g) → Ni(PF3)4*", "values": "as above"}, {"step": "Ni(PF3)4* → Ni(PF3)3* + PF3*", "values": "as above"}, {"step": "Ni(PF3)3* → Ni(PF3)2* + PF3*", "values": "as above"}, {"step": "Ni(PF3)2* → Ni(PF3)* + PF3*", "values": "as above"}, {"step": "Ni(PF3)* → Ni* + PF3*", "values": "as above"}, {"step": "PF3* → PF2* + F*", "times": "4", "values": "as above"}, {"step": "PF2* → PF* + F*", "times": "4", "note": "Its lowest proposed path had no saddle. Any further barrier is the height of a pose on that path over the lowest one. In DFT further bonds parted beyond its top.", "rev-vdW-DF2": [-2.06, 0.0, 13.0, 13.1, 13.1], "r²SCAN+rVV10": [-2.21, 0.0, 13.0, 13.1, 13.1], "optB88-vdW": [-2.06, 0.0, 13.0, 13.1, 13.1], "RPBE": [-2.09, 0.0, 13.0, 13.1, 13.1], "log10_prefactor": 13.1}, {"step": "PF* → F* + P*", "times": "4", "rev-vdW-DF2": [-2.32, 0.39, 8.6, 9.3, 9.8], "r²SCAN+rVV10": [-2.53, 0.47, 7.8, 8.7, 9.3], "optB88-vdW": [-2.42, 0.35, 9.0, 9.7, 10.1], "RPBE": [-2.19, 0.46, 7.9, 8.7, 9.3], "bonds_at_the_saddle": "F–P 1.80 Å", "log10_prefactor": 12.8}, {"step": "Ni* → Ni(s)", "values": "as above"}, {"step": "3 Ni2Al3(s) → 2 Ni3Al4(s) + Al*", "times": "3/2", "reaction_energy_eV": {"rev-vdW-DF2": 0.41, "r²SCAN+rVV10": 0.43, "optB88-vdW": 0.48, "RPBE": 0.31}}, {"step": "2/3 Ni(s) + Al* → 1/3 Ni2Al3(s)", "times": "3/2", "values": "as above"}]}, "by_thermodynamics": {"about": "Each reactant's most favourable overall reaction by itself or with the film, whatever its rate, among the calculated solids and this network's gases, by rev-vdW-DF2's free energy at 300 °C.", "Ni(PF3)4": {"reaction": "9 Ni2Al3(s) + Ni(PF3)4(g) → 4 AlF3(s) + 19 NiAl(s) + 4 AlP(s)", "electronic energy, and free energy at 200, 300 and 400 °C with each gas at 1 bar, in eV": {"rev-vdW-DF2": [-21.88, -20.61, -20.35, -20.09], "r²SCAN+rVV10": [-24.06, -22.79, -22.53, -22.26], "optB88-vdW": [-23.24, -21.97, -21.71, -21.44], "RPBE": [-17.87, -16.6, -16.34, -16.07]}, "agreement": "The functionals agree on the sign at 300 °C, where they differ by up to 6.19 eV, or 31% of its mean size."}, "Al(CH3)3": {"reaction": "Al(CH3)3(g) → 1/4 Al4C3(s) + 9/4 CH4(g)", "electronic energy, and free energy at 200, 300 and 400 °C with each gas at 1 bar, in eV": {"rev-vdW-DF2": [-1.58, -1.92, -1.98, -2.05], "r²SCAN+rVV10": [-1.71, -2.04, -2.11, -2.17], "optB88-vdW": [-1.54, -1.87, -1.94, -2.01], "RPBE": [-1.28, -1.62, -1.69, -1.75]}, "agreement": "The functionals agree on the sign at 300 °C, where they differ by up to 0.42 eV, or 22% of its mean size."}}, "decomposition_in_the_gas": {"method": "Single points in Gaussian bases in our DFT code, on PBE0-D3(BJ) structures, for the single steps that a search with the learned potential OrbMol-v2 found likeliest. Saddles have transition-state theory's rates, and bonds that break without one a ceiling, from rejoining at every collision. The rates are for 10 Pa of the vapour in 100 Pa of N2, and are forward ones alone, so less is lost where the products rejoin. Surfaces, chains and routes of several steps aren't counted, and can be far faster. Against 5 measured rates of silanes' and aluminium alkyls' eliminations at high pressure, the rates were off by a mean factor of 18.1 in ωB97M-V, 19.8 in PBE0-D3(BJ) and 86.0 in r²SCAN-D4. As free-energy barriers, in ωB97M-V, 8 differences between them of over 0.2 eV (0.68 on average) were 29% off, and 100% had the right sign. So ωB97M-V missed our pass mark (tenfold, with differences under 50% off and 85% right in sign). No transition metal's rate was checked, nor the slowing at low pressure. These rates aren't in the simulation.", "Ni(PF3)4": {"fastest_at_400_°C": "Ni(PF3)4 → Ni(PF3)3 + PF3", "log10 of a ceiling on the calculated channels' forward rate per second at 200, 300 and 400 °C": {"ωB97M-V": [4.4, 6.3, 6.7], "PBE0-D3(BJ)": [3.4, 6.0, 6.6], "r²SCAN-D4": [0.8, 4.1, 6.1], "ωB97M(2)": [-0.8, 2.8, 5.3], "CCSD(T)": [2.4, 5.4, 6.5]}}, "Al(CH3)3": {"fastest_at_400_°C": "Al(CH3)3 → Al(CH3)2 + CH3", "log10 of a ceiling on the calculated channels' forward rate per second at 200, 300 and 400 °C": {"ωB97M-V": [-21.6, -14.8, -9.9], "PBE0-D3(BJ)": [-18.9, -12.6, -8.1], "r²SCAN-D4": [-17.6, -11.4, -7.1], "ωB97M(2)": [-21.1, -14.3, -9.6], "CCSD(T)": [-20.3, -13.7, -9.0]}}}}, "simulated_growth": {"about": "Simulated every 25 °C. Growth is the metal's atoms a nm² in the last cycle, and counts from 0.15. It's unlimited, as in chemical vapour deposition, if it's over 30 or if a dose of the precursor by itself still deposits over a quarter as much after 200 to 1,900 s of it, on the shared steps, which lack any traps or routes that this cycle's add. That deposit may then still be changing, by tenfold or more. What one reactant deposits otherwise is named at about that share, and etching is a net loss of the metal. Such rates assume an endless supply of gas. Self-limited growth needn't be saturated, since the cycle may clear the residues that stop a reactant by itself. A window is where growth is self-limited, the metal's share of the deposit is within 9 at.% of the film's, the precursor doesn't go on depositing with its residues, and no foreign solid is named. One is named only if it's favoured at the end of every dose (in unlimited growth, of the precursor's), among the elements and the incomplete set of compounds, nearly all binary, that were calculated. The face also has to hold over one atom a nm² of each of its foreign elements, even if only in whole ligands, so a solid may be favoured within a window too. Of several, the one that gains most for each of its atoms is named, though another may be more stable. All four functionals put every checked deposition from a halide, a carbonyl or RuO4 too far uphill, by about half of its enthalpy's mean size, so a lack of growth, or etching, may be false even where they agree.", "doubt": "Near or below the simulated amounts of C*, DFT's layers rebuild the face or react, so their saturation is unsure, and a real face may go on reacting.", "rev-vdW-DF2": {"outcomes": {"50 to 100 °C": "no growth of Ni2Al3", "125 to 325 °C": "no growth of Ni2Al3, with solid C favoured", "350 °C": "no growth of Ni2Al3, with solid C favoured; the co-reactant by itself, from the clean face, goes on depositing its own metal", "375 to 650 °C": "the cycles deposit an excess of the co-reactant's metal, with solid C favoured; the co-reactant by itself, from the clean face, goes on depositing its own metal"}, "°C": [100, 150, 200, 250, 300, 350, 400], "Ni in a cycle": [0, 0, 0, 0, 0, 0, 0], "Al in a cycle": [0, 0, 0, 0, 0.025, 0.37, 3.7], "Ni from the precursor alone": [0, 0, 0, 0, 0, 0, 0], "atoms from Al(CH3)3 alone, in one dose after a long exposure of the clean face": [0, 0, 0, 0, 0.028, 0.37, 3.6], "still_changing_in_the_last_cycle": "325 °C", "at_350_°C_where_the_cycles_give_no_growth": {"left_on_each_nm2": {"Al*": 12, "C*": 9.4, "Al(CH3)*": 5.7, "P*": 0.24}}}, "r²SCAN+rVV10": {"outcomes": {"50 to 125 °C": "no growth of Ni2Al3", "150 to 250 °C": "no growth of Ni2Al3, with solid C favoured", "275 to 300 °C": "no growth of Ni2Al3, with solid C favoured; the co-reactant by itself, from the clean face, goes on depositing its own metal", "325 to 450 °C": "the cycles deposit an excess of the co-reactant's metal, with solid C favoured; the co-reactant by itself, from the clean face, goes on depositing its own metal", "475 °C": "the equations couldn't be integrated", "500 to 650 °C": "the cycles deposit an excess of the co-reactant's metal, with solid C favoured; the co-reactant by itself, from the clean face, goes on depositing its own metal"}, "°C": [100, 150, 200, 250, 300, 350, 400], "Ni in a cycle": [0, 0, 0, 0, 0, 0, 0], "Al in a cycle": [0, 0, 0, 0.045, 8.7, 69], "Ni from the precursor alone": [0, 0, 0, 0, 0, 0, 0], "atoms from Al(CH3)3 alone, in one dose after a long exposure of the clean face": [0, 0, 0, 0.041, 8.7, 68], "at_300_°C_where_the_cycles_give_no_growth": {"left_on_each_nm2": {"Al*": 6.3, "Al(CH3)*": 5.7, "CH*": 4.8, "C*": 0.26}}}, "optB88-vdW": {"outcomes": {"50 to 100 °C": "no growth of Ni2Al3", "125 to 325 °C": "no growth of Ni2Al3, with solid C favoured", "350 to 375 °C": "no growth of Ni2Al3, with solid C favoured; the co-reactant by itself, from the clean face, goes on depositing its own metal", "400 to 650 °C": "the cycles deposit an excess of the co-reactant's metal, with solid C favoured; the co-reactant by itself, from the clean face, goes on depositing its own metal"}, "°C": [100, 150, 200, 250, 300, 350, 400], "Ni in a cycle": [0, 0, 0, 0, 0, 0, 0], "Al in a cycle": [0, 0, 0, 0, 0.0071, 0.28, 2.9], "Ni from the precursor alone": [0, 0, 0, 0, 0, 0, -0.016], "atoms from Al(CH3)3 alone, in one dose after a long exposure of the clean face": [0, 0, 0, 0, 0.0093, 0.29, 2.8], "still_changing_in_the_last_cycle": "325 °C", "at_375_°C_where_the_cycles_give_no_growth": {"left_on_each_nm2": {"Al*": 9.2, "C*": 8.3, "Al(CH3)*": 5.9, "P*": 0.82}}}, "RPBE": {"outcomes": {"50 to 150 °C": "no growth of Ni2Al3", "175 to 275 °C": "no growth of Ni2Al3, with solid C favoured", "300 °C": "no growth of Ni2Al3, with solid C favoured; the co-reactant by itself, from the clean face, goes on depositing its own metal", "325 to 650 °C": "the cycles deposit an excess of the co-reactant's metal, with solid C favoured; the co-reactant by itself, from the clean face, goes on depositing its own metal"}, "°C": [100, 150, 200, 250, 300, 350, 400], "Ni in a cycle": [0, 0, 0, 0, 0, 0, 0], "Al in a cycle": [0, 0, 0, 0.017, 0.36, 3.6, 20], "Ni from the precursor alone": [0, 0, 0, 0, 0, 0, 0], "atoms from Al(CH3)3 alone, in one dose after a long exposure of the clean face": [0, 0, 0, 0.0091, 0.32, 3.3, 19], "still_changing_in_the_last_cycle": "275 and 400 °C", "at_300_°C_where_the_cycles_give_no_growth": {"left_on_each_nm2": {"Al*": 11, "CH*": 3.9, "Al(CH3)*": 3.4, "C*": 0.66}}}, "rev-vdW-DF2, if every adsorbate crowds every other": {"50 to 150 °C": "no growth of Ni2Al3", "175 to 200 °C": "no growth of Ni2Al3, with solid Al4C3 favoured", "225 to 350 °C": "no growth of Ni2Al3, with solid C favoured", "375 to 400 °C": "no growth of Ni2Al3, with solid C favoured; the co-reactant by itself, from the clean face, goes on depositing its own metal", "425 to 650 °C": "the cycles deposit an excess of the co-reactant's metal, with solid C favoured; the co-reactant by itself, from the clean face, goes on depositing its own metal"}}, "one_simulated_cycle": {"about": "Cycle 100 of rev-vdW-DF2's simulation at 400 °C, on each nm². Only the largest amounts are given.", "doses": [{"dose": "Ni(PF3)4", "gases_given_off_less_taken_up": {"Al(CH3)3(g)": 0.31, "CH3(g)": 0.086, "H2(g)": 0.0055}, "left_after_its_purge": {"Al*": 12, "C*": 9.3, "Al(CH3)*": 3.3, "P*": 0.27, "C2*": 0.064}, "change_in_solids": {"Al(s)": 0.72}}, {"dose": "Al(CH3)3", "gases_given_off_less_taken_up": {"CH3(g)": 11, "Al(CH3)3(g)": -4.0, "H2(g)": 0.032, "C2H2(g)": 0.017}, "left_after_its_purge": {"Al*": 12, "C*": 9.3, "Al(CH3)*": 4.3, "P*": 0.27, "C2*": 0.064}, "change_in_solids": {"Al(s)": 3.0}}]}, "simulated_window_up_to_400_°C": {"rev-vdW-DF2": "none", "r²SCAN+rVV10": "none", "optB88-vdW": "none", "RPBE": "none", "agreement": "No functional has one.", "rev-vdW-DF2, if every adsorbate crowds every other": "none"}}